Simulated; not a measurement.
{"formula": "CsKMg2Bi2", "space_group": "P4mm", "property": "Bader charges", "method": {"name": "r²SCAN+rVV10, with Bader's analysis of the density", "program": "our DFT code", "known_error": "In our tests on over 100 crystals, our DFT code's and VASP's mean charges of an element differed by 0.01 e in the median, and by about 0.3 e at most, in perchlorates, where our DFT code's match a calculation with all the electrons."}, "notes": ["Sites are numbered by element in the order of the structure's list, and are given only where an element's atoms differ by 0.05 e or more.", "A Bader charge is not an oxidation state: in a salt it's usually smaller, and in an alloy it also counts how the atoms share the space.", "Our own script averages the atoms' charges, and gives any maximum of the density on a bond between two like atoms of a non-metal or metalloid to those atoms.", "The values leave out spin–orbit coupling.", "The remaining notes are on the crystal's structure and ground state.", "The ground state's two gaps alone don't show whether spin–orbit coupling has inverted the bands.", "Without spin–orbit coupling, the gap in r²SCAN+rVV10 of a compound of Pb, Bi or Po can be far wider than the real one, as it is in PbTe and Bi₂Te₃.", "With spin–orbit coupling a gap in r²SCAN+rVV10 is usually too narrow, unless the bands are inverted, so it needn't be nearer the real one than the gap without."], "values": {"mean_charges_e": {"Cs": 0.65, "K": 0.76, "Mg": 1.49, "Bi": -2.2}, "charges_of_unlike_sites_e": {"Bi1": -2.22, "Bi2": -2.17}, "mean_basin_volumes_Å3": {"Cs": 43.0, "K": 25.9, "Mg": 8.6, "Bi": 64.6}}, "structure": {"cell": {"a": 4.938, "c": 8.839}, "sites": [["Cs", "1a", 0, 0, 0], ["K", "1b", 0.5, 0.5, 0.307], ["Mg", "2c", 0.5, 0, 0.636], ["Bi", "1a", 0, 0, 0.4422], ["Bi", "1b", 0.5, 0.5, 0.8251]], "relaxed_in": "r²SCAN+rVV10", "starting_structure": "a calculated one from the Open Quantum Materials Database"}, "ground_state": {"method": "r²SCAN+rVV10", "program": "our DFT code", "energy_above_hull_meV_per_atom": 13, "magnetic_order": "none"}, "run_times": {"this_property": ["Our DFT code, r²SCAN+rVV10 single point with Bader charges (6 atoms, 192 k-points): 21 s on 4 vCPUs (Intel Xeon)."]}}